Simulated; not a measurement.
{"subject": "3C-SiC with P on 1.56% of the Si sites (7.6×10²⁰ cm⁻³)", "series": ["Dopants on 1.56% of the Si sites of 3C-SiC (7.6×10²⁰ cm⁻³)", "P on Si in 3C-SiC"], "host": {"name": "3C-SiC", "space_group": "F-43m", "conventional_vectors_ang": {"a": [4.357, 0.0, 0.0], "b": [0.0, 0.0, 4.357], "c": [0.0, -4.357, 0.0]}, "about": "Its lattice was relaxed beforehand in our DFT code, with r²SCAN.", "conduction_edge_at": "X", "valence_edge_at": "Γ"}, "cell": {"about": "One neutral dopant in a periodic cell with the undoped lattice, so the dopants form an ordered array, all of them substitutional, with no pairs, clusters or compensating defects. It doesn't show whether so much can be dissolved, or how much of it would be active in a real sample. In particular, one neutral dopant can't form a negative DX centre by taking another's electron.", "formula": "Si63C64P", "nearest_dopants_apart_ang": 12.3, "vectors_ang": [[0.0, 8.713, 8.713], [8.713, 0.0, 8.713], [8.713, 8.713, 0.0]]}, "structure": {"method": "r²SCAN in VASP 6.6.1 (our patched build), on a k-mesh of 3×3×3, through Γ, with our own optimiser. PBEsol first relaxed 6 starts with no symmetry in a cell of 64 atoms: the dopant on its site, with its neighbours moved out or in, with a bond broken in either of two ways, and shaken. r²SCAN then relaxed the lowest few there, each with the symmetry that it nearly had, and the best once more with no symmetry and a bond stretched. The lowest, and up to three others that might be lower at this concentration, were then relaxed in this cell. A form with less symmetry is taken only if it's lower by about 0.03 eV. In r²SCAN, a dopant whose valence differs from the replaced atom's began with a moment, and unless one is given lost it, or was lower without it. A hybrid's own relaxation, which wasn't run, might trap a carrier that this leaves free.", "site": "Si site, beside 4 C", "point_group": "-43m", "keeps_the_site's_symmetry": true, "dopant's_move_ang": 0.0, "bonds_ang": ["C 1.825", "C 1.825", "C 1.825", "C 1.825"], "the_replaced_atom's_bonds_ang": ["C 1.887", "C 1.887", "C 1.887", "C 1.887"], "atoms_near_the_dopant_ang": ["P 0.000 0.000 0.000", "C 1.054 -1.054 -1.054", "C 1.054 1.054 1.054", "C -1.054 -1.054 1.054", "C -1.054 1.054 -1.054", "Si 2.183 2.183 -0.018", "Si -2.183 -2.183 -0.018", "Si 2.183 -0.018 2.183", "Si 0.018 -2.183 2.183", "Si -2.183 -0.017 -2.183", "Si 0.018 2.183 -2.183", "Si -0.017 2.183 2.183", "Si -2.183 0.018 2.183", "Si -2.183 2.183 0.018", "Si -0.017 -2.183 -2.183", "Si 2.183 0.018 -2.183", "Si 2.183 -2.183 0.018", "C 3.269 1.089 -1.089", "C -1.089 -3.269 -1.089", "C 3.269 -1.089 1.089", "C 1.089 -3.269 1.089", "C -1.089 -1.089 -3.269", "C 1.089 1.089 -3.269", "C 1.089 -1.089 3.269", "C 1.089 3.269 -1.089", "C -3.269 -1.089 -1.089", "C -1.089 1.089 3.269", "C -1.089 3.269 1.089", "C -3.269 1.089 1.089"]}, "lattice_strain": {"method": "r²SCAN in VASP 6.6.1 (our patched build): the doped cell's stress, less the undoped cell's and corrected for the plane waves' cutoff and the forces left on its atoms, over the host's stiffness. This is the strain that would free the cell, to first order, averaged over the dopant's orientations. It includes the free carriers' own effect. The bands below are at the undoped lattice, and the gap's further change is the undoped host's under this strain, in r²SCAN.", "known_error": "Against measured lattices, for 17 dopants in Si, Ge, diamond, GaAs, GaSb and two oxides, the median error in the strain over the dopants' density was 0.25 Å³, or 9%, with every sign right, which passed our check. In those oxides, Nb's in SrTiO₃ was 1% too large, and Sn's in In₂O₃ 37% too small. It has no layered host.", "mean_linear_strain_percent": -0.071, "linear_strain_over_the_dopants'_density_ang3": -0.94, "gap's_further_change_eV": -0.001}, "bands": {"method": "Each method is a self-consistent run in VASP 6.6.1 (our patched build) on the structure above, with a Gaussian smearing of 0.08 eV and no spin–orbit coupling. Our own script unfolds its orbitals by projecting them on the host's Bloch states. A doped cell's band edge is where most of the weight of the host's edge state has gone, so the dopant's own states may lie in the gap beyond it. Where the dopant splits degenerate states, an edge or valley is the mean of those that fold onto one k-point of the cell. Changes are from the same cell with no dopant, and an edge's own shift is against the mean potential at the cores of the host's atoms beyond the dopant's neighbours. A share on an atom is that of the weight within all the atoms' spheres. Carriers count as free where over half of their orbital (or 35%, if that gives a whole number of them) lies on the host's few states nearest the edge, or nearly all on its nearest dozen, and the edge itself holds some. Two filled orbitals that share one such state evenly count as one. The plane waves reach 430 eV, with the PAW files C_GW, P_GW and Si_GW. The undoped host's Fermi surface for that many carriers comes from fine k-meshes of its primitive cell, in the same method, at 0 K, and gives the rigid bands' values. The unfolded band's shift and slope at 2 pairs of k-points then give the values with the dopant, and those with the same carriers in a uniform background in its place. Those points lie away from the array's Bragg planes, on HSE06's surface for the nearest of 0.5, 1, 2 or 3 carriers in the cell. An ordered array also slows an orbital just by mixing in the host's states that it folds nearby, as a random alloy wouldn't. So the slope is divided by that which the same mixture of up to 14 of the nearest would have in the rigid bands. The Fermi level and the edges keep the array's repulsion between those states, except among nearly level ones, whose mean is taken. The optical mass is ne²/ε₀ωp², with ωp unscreened, so a measured plasma edge lies lower by about √ε∞. It has no enhancement by phonons. None of these functionals has the carriers' dynamical screening, which narrows a real doped crystal's gap, and only the hybrid has part of their exchange.", "known_error": "The masses missed our check against measured plasma energies: for 10 pairs of host and dopant, HSE06's median error was 32%, and the meta-GGAs' 19 to 34%. In HSE06, Mo in In₂O₃ got no mass, and counts as a miss. P in Ge was within 1%, Sn in In₂O₃ about 10% too light, C in GaAs 45% too heavy, and Nb in SrTiO₃ 65% too light. Two labs' masses for Al in ZnO themselves differ by a factor of 1.8. The rise of the absorption edge, or of the Fermi level over the valence edge, missed our check: for 10 donors in oxides and GaN, HSE06's was always above the measured one, by a median of 0.24 eV, or 82%, and the meta-GGAs' by 0.23 to 0.29 eV. It had the right order in 39 of the 41 pairs of one lab's samples that differ by over 0.05 eV. The gap's narrowing by carriers missed our check: for Si in β-Ga₂O₃ and Zn in GaAs, HSE06 gave only about 12% of that inferred from measurements, and the meta-GGAs about 5%. In our tests on F in ZnO and Al in Si, a cutoff of 620 eV with finer grids moved the meta-GGAs' change of gap, Fermi level and mass by at most 1%. For Al in 54 atoms of Si, a finer k-mesh moved HSE06's by 3%, 1% and under 1%. The array's shape matters. For 147 dopants in two shapes of cell, scaled to one concentration, r²SCAN's change of gap differed by a median of 0.012 eV (28% of it), and for one in ten by over 0.04 eV, or more than its own size. Between two shapes of cell, for 120 donors and acceptors in r²SCAN, the dopant's effect on the Fermi level differed by a median of 0.006 eV (2% of its depth), and for one in ten by over 0.04 eV (9%). Its effect on the mass differed by under 4% of the mass for nine in ten.", "HSE06, a screened hybrid": {"k_mesh": "2×2×2, through Γ", "spin": "It was run without spin.", "outcome": "Each dopant gives 1 free electron to the host's conduction band, or 7.6×10²⁰ cm⁻³.", "undoped_gap_eV": 2.223, "gap_change_eV": -0.04, "conduction_edge": {"shift_eV": -0.061, "weight_kept_percent": 100, "on_the_dopant_percent": 2.4}, "valence_edge": {"shift_eV": -0.021, "weight_kept_percent": 98, "on_the_dopant_percent": 0.3}, "free_electrons": {"with_the_dopant": {"fermi_level_above_the_conduction_edge_eV": 0.429, "fermi_level_above_the_valence_edge_eV": 2.613, "optical_mass_in_electron_masses": 0.334, "unscreened_plasma_energy_eV": 1.77}, "undoped_in_a_uniform_background": {"gap_change_eV": -0.034, "fermi_level_above_the_conduction_edge_eV": 0.436, "optical_mass_in_electron_masses": 0.331, "unscreened_plasma_energy_eV": 1.77}, "undoped_with_rigid_bands": {"fermi_level_above_the_conduction_edge_eV": 0.431, "optical_mass_in_electron_masses": 0.335, "unscreened_plasma_energy_eV": 1.77, "states_at_the_fermi_level_per_eV_cm3": 2.8e+21}}, "band_at_the_fermi_surface": {"slope_over_the_undoped_band's": 1.0, "at_each_pair_of_k_points": [1.0, 1.0], "with_only_the_seven_nearest_put_down_to_the_array": 1.0, "with_the_array's_own_slowing": 1.0, "weight_kept_percent": 99, "on_the_dopant_percent": 2.8, "mostly_in_its_shell": "d", "on_the_replaced_atom_when_undoped_percent": 1.1}}, "r²SCAN, a meta-GGA": {"k_mesh": "6×6×6, through Γ", "spin": "It was run without spin.", "outcome": "Each dopant gives 1 free electron to the host's conduction band, or 7.6×10²⁰ cm⁻³.", "undoped_gap_eV": 1.72, "gap_change_eV": -0.015, "conduction_edge": {"shift_eV": -0.037, "weight_kept_percent": 99, "on_the_dopant_percent": 2.5}, "valence_edge": {"shift_eV": -0.022, "weight_kept_percent": 98, "on_the_dopant_percent": 0.3}, "free_electrons": {"with_the_dopant": {"fermi_level_above_the_conduction_edge_eV": 0.415, "fermi_level_above_the_valence_edge_eV": 2.12, "optical_mass_in_electron_masses": 0.345, "unscreened_plasma_energy_eV": 1.74}, "undoped_in_a_uniform_background": {"gap_change_eV": -0.006, "fermi_level_above_the_conduction_edge_eV": 0.422, "optical_mass_in_electron_masses": 0.342, "unscreened_plasma_energy_eV": 1.75}, "undoped_with_rigid_bands": {"fermi_level_above_the_conduction_edge_eV": 0.421, "optical_mass_in_electron_masses": 0.343, "unscreened_plasma_energy_eV": 1.74, "states_at_the_fermi_level_per_eV_cm3": 2.9e+21}, "rigid_bands'_change_with_spin_orbit_coupling": {"fermi_level's_depth_eV": 0.0, "optical_mass_percent": 0}}, "band_at_the_fermi_surface": {"slope_over_the_undoped_band's": 0.99, "at_each_pair_of_k_points": [0.99, 0.99], "with_only_the_seven_nearest_put_down_to_the_array": 0.99, "with_the_array's_own_slowing": 0.98, "weight_kept_percent": 99, "on_the_dopant_percent": 3.0, "mostly_in_its_shell": "p", "on_the_replaced_atom_when_undoped_percent": 1.1}}, "TASK, a meta-GGA made for band gaps": {"k_mesh": "6×6×6, through Γ", "spin": "It was run without spin.", "outcome": "Each dopant gives 1 free electron to the host's conduction band, or 7.6×10²⁰ cm⁻³.", "undoped_gap_eV": 1.99, "gap_change_eV": -0.031, "conduction_edge": {"shift_eV": -0.054, "weight_kept_percent": 99, "on_the_dopant_percent": 2.5}, "valence_edge": {"shift_eV": -0.023, "weight_kept_percent": 98, "on_the_dopant_percent": 0.3}, "free_electrons": {"with_the_dopant": {"fermi_level_above_the_conduction_edge_eV": 0.444, "fermi_level_above_the_valence_edge_eV": 2.403, "optical_mass_in_electron_masses": 0.323, "unscreened_plasma_energy_eV": 1.8}, "undoped_in_a_uniform_background": {"gap_change_eV": -0.023, "fermi_level_above_the_conduction_edge_eV": 0.451, "optical_mass_in_electron_masses": 0.32, "unscreened_plasma_energy_eV": 1.8}, "undoped_with_rigid_bands": {"fermi_level_above_the_conduction_edge_eV": 0.45, "optical_mass_in_electron_masses": 0.321, "unscreened_plasma_energy_eV": 1.8, "states_at_the_fermi_level_per_eV_cm3": 2.7e+21}}, "band_at_the_fermi_surface": {"slope_over_the_undoped_band's": 0.99, "at_each_pair_of_k_points": [0.99, 0.99], "with_only_the_seven_nearest_put_down_to_the_array": 0.99, "with_the_array's_own_slowing": 0.99, "weight_kept_percent": 99, "on_the_dopant_percent": 3.1, "mostly_in_its_shell": "p", "on_the_replaced_atom_when_undoped_percent": 1.1}}, "LAK, a meta-GGA made for gaps and bonding": {"k_mesh": "6×6×6, through Γ", "spin": "It was run without spin.", "outcome": "Each dopant gives 1 free electron to the host's conduction band, or 7.6×10²⁰ cm⁻³.", "undoped_gap_eV": 2.134, "gap_change_eV": -0.034, "conduction_edge": {"shift_eV": -0.055, "weight_kept_percent": 99, "on_the_dopant_percent": 2.7}, "valence_edge": {"shift_eV": -0.021, "weight_kept_percent": 98, "on_the_dopant_percent": 0.3}, "free_electrons": {"with_the_dopant": {"fermi_level_above_the_conduction_edge_eV": 0.404, "fermi_level_above_the_valence_edge_eV": 2.504, "optical_mass_in_electron_masses": 0.353, "unscreened_plasma_energy_eV": 1.72}, "undoped_in_a_uniform_background": {"gap_change_eV": -0.025, "fermi_level_above_the_conduction_edge_eV": 0.411, "optical_mass_in_electron_masses": 0.35, "unscreened_plasma_energy_eV": 1.73}, "undoped_with_rigid_bands": {"fermi_level_above_the_conduction_edge_eV": 0.41, "optical_mass_in_electron_masses": 0.351, "unscreened_plasma_energy_eV": 1.72, "states_at_the_fermi_level_per_eV_cm3": 3e+21}}, "band_at_the_fermi_surface": {"slope_over_the_undoped_band's": 0.99, "at_each_pair_of_k_points": [0.99, 0.99], "with_only_the_seven_nearest_put_down_to_the_array": 0.99, "with_the_array's_own_slowing": 0.98, "weight_kept_percent": 99, "on_the_dopant_percent": 3.3, "mostly_in_its_shell": "p", "on_the_replaced_atom_when_undoped_percent": 1.2}}, "agreement": "The methods agree on the number of free carriers. At the undoped lattice the gap narrows in HSE06, r²SCAN, TASK and LAK. Against the rigid bands', the optical mass changes by no more than 8% in HSE06, r²SCAN, TASK and LAK."}, "run_times": ["PBEsol relaxation of a doped cell in VASP, 6 runs (64 atoms): 103 to 420 s each on 8 vCPUs (AMD EPYC).", "r²SCAN relaxation of a doped cell in VASP, 2 runs (64 to 128 atoms): 418 to 2,117 s each on 16 vCPUs (AMD EPYC).", "r²SCAN relaxation of a doped cell in VASP (64 atoms): 1,355 s on 32 vCPUs (AMD EPYC).", "r²SCAN bands of the doped cell in VASP (128 atoms): 1,547 s on 32 vCPUs (AMD EPYC).", "r²SCAN stress of the doped cell in VASP (128 atoms): 2,189 s on 32 vCPUs (AMD EPYC).", "r²SCAN stress of the undoped cell in VASP (128 atoms): 2,043 s on 32 vCPUs (AMD EPYC).", "r²SCAN bands of the undoped cell in VASP (128 atoms): 994 s on 32 vCPUs (Intel Xeon).", "r²SCAN bands of the undoped cell with carriers in a uniform background in VASP (128 atoms): 1,237 s on 32 vCPUs (AMD EPYC).", "TASK bands of the doped cell in VASP (128 atoms): 1,501 s on 32 vCPUs (Intel Xeon).", "TASK bands of the undoped cell in VASP (128 atoms): 1,494 s on 32 vCPUs (AMD EPYC).", "TASK bands of the undoped cell with carriers in a uniform background in VASP (128 atoms): 1,026 s on 32 vCPUs (AMD EPYC).", "LAK bands of the doped cell in VASP (128 atoms): 2,245 s on 32 vCPUs (AMD EPYC).", "LAK bands of the undoped cell in VASP (128 atoms): 1,757 s on 32 vCPUs (AMD EPYC).", "LAK bands of the undoped cell with carriers in a uniform background in VASP (128 atoms): 1,319 s on 32 vCPUs (AMD EPYC).", "HSE06 bands of the doped cell in VASP (128 atoms): 11,942 s on 32 vCPUs (AMD EPYC).", "HSE06 bands of the undoped cell in VASP (128 atoms): 10,121 s on 32 vCPUs (AMD EPYC).", "HSE06 bands of the undoped cell with carriers in a uniform background in VASP (128 atoms): 8,777 s on 32 vCPUs (AMD EPYC)."]}